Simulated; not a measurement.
{"formula": "CsLaCdO3", "space_group": "P2_1/m", "property": "effective masses", "method": {"name": "r²SCAN without spin–orbit coupling or phonons, as the bare bands' conductivity masses, averaged over each edge's carriers at 300 K", "program": "The DFT code and BoltzTraP2 26.3.1", "known_error": "We have no test on bands as narrow as its holes', whose masses depend strongly on the functional, and whose real carriers often hop as small polarons, while in our tests the electrons' masses of 12 semiconductors were 8% off HSE06's."}, "notes": ["A carrier's mass is the harmonic mean over directions.", "The distance to the next band is the least at one k-point, among the states within 0.1 eV of the edge.", "Coordinates of k are in the reciprocal axes of the conventional cell.", "The remaining notes are on the crystal's structure and ground state.", "The gap in r²SCAN is typically 20 to 30% too narrow, by our tests."], "values": {"electron_mass_mₑ": 0.67, "electron_masses_by_direction_mₑ": {"at 23° from [101]": 0.57, "at 5° from [10−1]": 0.72, "along b": 0.75}, "electron_density_of_states_mass_mₑ": 0.64, "effective_density_of_conduction_states_at_300_K_per_cm3": 1.3e+19, "conduction_bottom_at": "Γ", "distance_to_the_next_conduction_band_eV": 1.31, "hole_mass_mₑ": 5.2, "hole_masses_by_direction_mₑ": {"at 15° from the normal to the bc plane": 2.8, "along b": 7.2, "at 15° from c": 13}, "hole_density_of_states_mass_mₑ": 13, "effective_density_of_valence_states_at_300_K_per_cm3": 1.2e+21, "valence_top_at": "zone-boundary point k = (0, 0, 0.5)", "distance_to_the_next_valence_band_eV": 0.0}, "structure": {"cell": {"a": 7.291, "b": 3.823, "c": 9.937, "beta": 107.53}, "sites": [["Cs", "2e", 0.157, 0.25, 0.1967], ["La", "2e", 0.3668, 0.25, 0.8444], ["Cd", "2e", 0.8268, 0.25, 0.4456], ["O", "2e", 0.0462, 0.25, 0.6419], ["O", "2e", 0.5673, 0.25, 0.2856], ["O", "2e", 0.6774, 0.25, 0.0115]], "relaxed_in": "r²SCAN", "starting_structure": "a calculated one from the Alexandria database"}, "ground_state": {"method": "r²SCAN", "program": "dft", "energy_above_hull_meV_per_atom": 76, "magnetic_order": "none"}, "run_times": {"this_property": ["r²SCAN single point with band energies, 5 runs (12 atoms, 36 k-points): from 16 s (bands at 290 k-points) to 31 s (bands at 320 k-points) on 16 vCPUs (Intel Xeon), summing to 98 s.", "r²SCAN single point with band energies (12 atoms, 36 k-points, bands at 1 k-point): 11 s on 4 vCPUs (Intel Xeon).", "BoltzTraP2, band interpolation and Boltzmann transport (12 atoms, 7 bands, 575 irreducible k-points): 8 s on 4 vCPUs (AMD EPYC).", "Together these used 27 vCPU-minutes."]}}